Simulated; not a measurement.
{"material": "Au(111) on YF₃(010) (β-YF₃ structure)", "family": "metal films on oxides and halides", "design": {"metal": "Au(111)", "substrate": "YF3(010)"}, "interface": "Au(111) on YF₃(010) (β-YF₃ structure)", "metal_structure": "fcc", "model": "A clean film on a clean face, at 0 K. It is strained to a common cell with at least six of its atoms to a layer, and never to a smaller one or a multiple of that, even where the two lattices match, so it usually meets the face at many different sites. The work of adhesion is the work to part them, or twice the metal's surface energy if that is less. The contact angle follows from it by the Young–Dupré equation.", "method": "r²SCAN+rVV10 with PAW at 450 eV, in the DFT code. The learned potential PET-MAD searched for the face's reconstruction and the film's placing, and DFT relaxed the lowest that it found, with the ceramic's lower half held and the film's outer layers rigid. There is no dipole correction. Each material's crystal and surface energy, and an insulator's band edges, were calculated once beforehand, and aren't among this design's timed runs.", "check_against_measurements": {"summary": "The work of adhesion was compared with published wetting, mostly read at second hand (Harding 1970, Ogino 1973, Li 1992, Gladkikh 2015, and others). Nearly all is of liquid drops, whose works were divided by 0.78, the median ratio of the liquids' measured tensions to the calculated surface energies. On 46 pairs, changes were 0.73 J/m² off, against 0.84 for predicting none, but changes of substrate alone were no better than predicting none, and Fe, Co and Ni on silica came out about 1 J/m² too low. So the least change is supported only for a change of metal. A single contact angle, fitted to all pairs, does better, at 0.60. Pairs that reacted in the laboratory were left out, though some are allowed here, such as Ti on MgO. The angle was not scored, and the height and the barrier are unchecked. Three pairs that were found later, on Y₂O₃ and BaTiO₃, were missed by 0.4 to 0.6 J/m², and leave those figures nearly as they are. Only 16 of the listed crystals were compared, so the rest are unchecked, as are films of Sb, Bi and compounds.", "properties": {"work of adhesion": {"bar": "missed, with an error in a change of 0.73 J/m² where at most 0.45 was allowed, and 73% of signs right where 80% were needed", "least_change_taken_as_resolved": "0.8 J/m²"}}, "failed": {"a work of adhesion's change between two substrates": "an error in a change of 0.68 J/m², against a bar of 0.45 and 0.60 for predicting no change"}}, "work_of_adhesion_J_per_m2": 0.38, "work_to_part_J_per_m2": 0.38, "work_to_part_before_sides_relax_J_per_m2": 0.38, "work_to_part_by_PET_MAD_J_per_m2": 0.11, "given_back_as_sides_relax_J_per_m2": {"film": 0.0, "ceramic": 0.0}, "contact_angle_degrees": 134, "metal_surface_energy_J_per_m2": 1.22, "ceramic_surface_energy_mean_of_both_faces_J_per_m2": 0.81, "first_layer_above_highest_ceramic_atom_angstrom": 2.77, "first_layer_to_nearest_ceramic_atom": {"Au–F": {"least_angstrom": 2.81, "mean_angstrom": 3.16, "film_atoms": 11, "film_atoms_near_the_least": 6, "near_means_within_angstrom": 0.35}, "Au–Y": {"least_angstrom": 4.09, "mean_angstrom": 4.3, "film_atoms": 11, "film_atoms_near_the_least": 8, "near_means_within_angstrom": 0.35}}, "in_the_top_angstrom_of_a_cell_of_the_bare_face": "2 F", "area_angstrom2": 83.0, "film_principal_strains": [0.0346, 0.0017], "angle_as_laid_between_film_shortest_in_plane_bond_and_face_shortest_repeat_degrees": 22.7, "k_mesh": [3, 3, 1], "electron_barrier_with_HSE06_edges_eV": 4.51, "ceramic_HSE06_gap_on_its_mesh_eV": 10.32, "barrier_range_over_the_middle_atoms_eV": 0.04, "barrier_definition": "The bulk's HSE06 conduction edge, lined up on the electrostatic potential at the slab's middle atoms, less the slab's r²SCAN+rVV10 Fermi level. The range is the span of those atoms' line-ups. That span is between single sites of a thin, relaxed slab, and isn't the mean's error. In 173 test designs the innermost atoms alone moved the mean by at most about 0.25 eV.", "bulk_HSE06_and_r2SCAN_edges_seconds_on_16_CPUs": 31, "crystals": ["YF₃ is indexed in Pnma, with a = 6.364 Å, b = 6.838 Å, c = 4.347 Å, as DFT relaxed it. It started from the Crystallography Open Database's entry 4124705, which PET-MAD relaxed first."], "structure_relaxed_by_PET_MAD": {"cell_angstrom": [[4.347, 6.364, 0.0], [-8.694, 6.364, 0.0], [0.0, 0.0, 33.698]], "elements": ["F", "F", "F", "F", "F", "F", "Y", "Y", "Y", "Y", "Y", "Y", "F", "F", "F", "F", "F", "F", "F", "F", "F", "F", "F", "F", "F", "F", "F", "F", "F", "F", "Y", "Y", "Y", "Y", "Y", "Y", "F", "F", "F", "F", "F", "F", "F", "F", "F", "F", "F", "F", "F", "F", "F", "F", "F", "F", "Y", "Y", "Y", "Y", "Y", "Y", "F", "F", "F", "F", "F", "F", "F", "F", "F", "F", "F", "F", "F", "F", "F", "F", "F", "F", "Y", "Y", "Y", "Y", "Y", "Y", "F", "F", "F", "F", "F", "F", "F", "F", "F", "F", "F", "F", "Au", "Au", "Au", "Au", "Au", "Au", "Au", "Au", "Au", "Au", "Au", "Au", "Au", "Au", "Au", "Au", "Au", "Au", "Au", "Au", "Au", "Au", "Au", "Au", "Au", "Au", "Au", "Au", "Au", "Au", "Au", "Au", "Au", "Au", "Au", "Au", "Au", "Au", "Au", "Au", "Au", "Au", "Au", "Au"], "positions_angstrom": [[-0.607, 7.376, 5.5], [-4.954, 7.376, 5.5], [-0.607, 1.011, 5.5], [-1.57, 10.558, 5.5], [2.777, 4.194, 5.5], [-1.57, 4.194, 5.5], [-4.697, 5.563, 6.757], [-4.697, 11.927, 6.757], [-0.35, 5.563, 6.757], [-1.827, 8.745, 6.757], [-6.174, 8.745, 6.757], [-1.827, 2.38, 6.757], [-3.895, 9.683, 6.714], [0.452, 3.318, 6.714], [-3.895, 3.318, 6.714], [-2.629, 6.5, 6.714], [-6.976, 6.5, 6.714], [1.718, 6.5, 6.714], [-1.617, 10.6, 8.074], [2.73, 4.236, 8.074], [-1.617, 4.236, 8.074], [-0.559, 7.418, 8.074], [-4.906, 7.418, 8.074], [-0.559, 1.054, 8.074], [-2.703, 8.503, 8.891], [-7.05, 8.503, 8.891], [-2.703, 2.139, 8.891], [-3.82, 11.685, 8.892], [0.527, 5.321, 8.892], [-3.82, 5.321, 8.892], [-4.066, 7.196, 10.19], [0.281, 0.831, 10.19], [0.281, 7.196, 10.19], [-2.457, 10.378, 10.19], [1.89, 4.013, 10.19], [-2.456, 4.013, 10.19], [-0.378, 9.407, 10.198], [-4.725, 9.407, 10.198], [-0.378, 3.042, 10.198], [-6.144, 6.225, 10.198], [2.55, 6.225, 10.198], [-1.797, 6.225, 10.198], [-3.833, 11.672, 11.468], [0.514, 5.308, 11.468], [-3.833, 5.308, 11.468], [-2.687, 8.49, 11.468], [-7.034, 8.49, 11.468], [-2.687, 2.126, 11.468], [-0.506, 7.411, 12.371], [-4.852, 7.411, 12.371], [-0.506, 1.047, 12.371], [-1.666, 10.592, 12.371], [2.68, 4.227, 12.371], [-1.666, 4.228, 12.371], [-4.616, 5.513, 13.63], [-4.616, 11.877, 13.628], [-0.269, 5.513, 13.63], [-1.906, 8.695, 13.63], [-6.252, 8.694, 13.629], [-1.907, 2.331, 13.63], [-3.973, 9.668, 13.644], [0.374, 3.304, 13.644], [-3.973, 3.304, 13.644], [-2.546, 6.484, 13.643], [-6.893, 6.484, 13.643], [1.802, 6.483, 13.643], [-1.644, 10.57, 14.953], [2.705, 4.205, 14.954], [-1.643, 4.206, 14.954], [-0.53, 7.39, 14.953], [-4.878, 7.388, 14.955], [-0.531, 1.025, 14.953], [-2.729, 8.48, 15.789], [-7.074, 8.479, 15.789], [-2.728, 2.116, 15.788], [-3.795, 11.665, 15.789], [0.553, 5.3, 15.79], [-3.795, 5.299, 15.791], [-4.025, 7.161, 17.093], [0.321, 0.799, 17.088], [0.323, 7.165, 17.09], [-2.502, 10.345, 17.087], [1.845, 3.979, 17.088], [-2.501, 3.981, 17.092], [-0.44, 9.404, 17.162], [-4.787, 9.399, 17.166], [-0.44, 3.035, 17.161], [-6.082, 6.214, 17.165], [2.611, 6.214, 17.162], [-1.735, 6.216, 17.159], [-3.762, 11.699, 18.366], [0.585, 5.333, 18.368], [-3.758, 5.334, 18.371], [-2.756, 8.515, 18.364], [-7.111, 8.516, 18.366], [-2.761, 2.15, 18.364], [-2.777, 9.039, 21.103], [-3.15, 11.935, 21.105], [-5.922, 13.086, 21.1], [-0.016, 7.879, 21.09], [-0.784, 13.666, 21.08], [-3.573, 14.822, 21.101], [-6.323, 15.985, 21.093], [-0.402, 10.765, 21.09], [-5.537, 10.194, 21.088], [-3.948, 17.718, 21.108], [1.977, 12.502, 21.099], [-1.701, 7.711, 23.478], [-2.096, 10.603, 23.469], [-4.86, 11.76, 23.481], [-7.629, 12.924, 23.479], [0.272, 12.341, 23.479], [-2.489, 13.498, 23.475], [-5.253, 14.654, 23.478], [0.672, 9.448, 23.478], [-0.121, 15.23, 23.477], [-2.883, 16.394, 23.476], [-5.652, 17.545, 23.474], [-0.637, 6.382, 25.831], [-1.032, 9.275, 25.831], [-3.798, 10.432, 25.831], [-6.564, 11.589, 25.831], [1.339, 11.01, 25.831], [-1.427, 12.168, 25.831], [-4.193, 13.325, 25.831], [-6.959, 14.482, 25.831], [0.944, 13.903, 25.831], [-1.822, 15.06, 25.831], [-4.588, 16.218, 25.831], [-2.744, 9.082, 28.198], [-3.139, 11.975, 28.198], [-5.906, 13.132, 28.198], [0.022, 7.925, 28.198], [-0.768, 13.71, 28.198], [-3.534, 14.868, 28.198], [-6.301, 16.025, 28.198], [-0.373, 10.818, 28.198], [-5.51, 10.239, 28.198], [-3.93, 17.76, 28.198], [1.998, 12.553, 28.198]]}, "structure_relaxed_by_DFT": {"cell_angstrom": [[4.347, 6.364, 0.0], [-8.694, 6.364, 0.0], [0.0, 0.0, 33.698]], "elements": ["F", "F", "F", "F", "F", "F", "Y", "Y", "Y", "Y", "Y", "Y", "F", "F", "F", "F", "F", "F", "F", "F", "F", "F", "F", "F", "F", "F", "F", "F", "F", "F", "Y", "Y", "Y", "Y", "Y", "Y", "F", "F", "F", "F", "F", "F", "F", "F", "F", "F", "F", "F", "F", "F", "F", "F", "F", "F", "Y", "Y", "Y", "Y", "Y", "Y", "F", "F", "F", "F", "F", "F", "F", "F", "F", "F", "F", "F", "F", "F", "F", "F", "F", "F", "Y", "Y", "Y", "Y", "Y", "Y", "F", "F", "F", "F", "F", "F", "F", "F", "F", "F", "F", "F", "Au", "Au", "Au", "Au", "Au", "Au", "Au", "Au", "Au", "Au", "Au", "Au", "Au", "Au", "Au", "Au", "Au", "Au", "Au", "Au", "Au", "Au", "Au", "Au", "Au", "Au", "Au", "Au", "Au", "Au", "Au", "Au", "Au", "Au", "Au", "Au", "Au", "Au", "Au", "Au", "Au", "Au", "Au", "Au"], "positions_angstrom": [[-0.607, 7.376, 5.5], [-4.954, 7.376, 5.5], [-0.607, 1.011, 5.5], [-1.57, 10.558, 5.5], [2.777, 4.194, 5.5], [-1.57, 4.194, 5.5], [-4.697, 5.563, 6.757], [-4.697, 11.927, 6.757], [-0.35, 5.563, 6.757], [-1.827, 8.745, 6.757], [-6.174, 8.745, 6.757], [-1.827, 2.38, 6.757], [-3.895, 9.683, 6.714], [0.452, 3.318, 6.714], [-3.895, 3.318, 6.714], [-2.629, 6.5, 6.714], [-6.976, 6.5, 6.714], [1.718, 6.5, 6.714], [-1.617, 10.6, 8.074], [2.73, 4.236, 8.074], [-1.617, 4.236, 8.074], [-0.559, 7.418, 8.074], [-4.906, 7.418, 8.074], [-0.559, 1.054, 8.074], [-2.703, 8.503, 8.891], [-7.05, 8.503, 8.891], [-2.703, 2.139, 8.891], [-3.82, 11.685, 8.892], [0.527, 5.321, 8.892], [-3.82, 5.321, 8.892], [-4.066, 7.196, 10.19], [0.281, 0.831, 10.19], [0.281, 7.196, 10.19], [-2.457, 10.378, 10.19], [1.89, 4.013, 10.19], [-2.456, 4.013, 10.19], [-0.378, 9.407, 10.198], [-4.725, 9.407, 10.198], [-0.378, 3.042, 10.198], [-6.144, 6.225, 10.198], [2.55, 6.225, 10.198], [-1.797, 6.225, 10.198], [-3.833, 11.672, 11.468], [0.514, 5.308, 11.468], [-3.833, 5.308, 11.468], [-2.687, 8.49, 11.468], [-7.034, 8.49, 11.468], [-2.687, 2.126, 11.468], [-0.509, 7.419, 12.344], [-4.856, 7.419, 12.343], [-0.509, 1.055, 12.344], [-1.665, 10.602, 12.343], [2.682, 4.237, 12.344], [-1.665, 4.237, 12.343], [-4.626, 5.53, 13.617], [-4.628, 11.894, 13.616], [-0.28, 5.53, 13.617], [-1.894, 8.712, 13.616], [-6.241, 8.711, 13.617], [-1.894, 2.348, 13.617], [-3.97, 9.683, 13.61], [0.376, 3.318, 13.612], [-3.971, 3.319, 13.611], [-2.551, 6.501, 13.61], [-6.898, 6.5, 13.611], [1.796, 6.5, 13.61], [-1.642, 10.586, 14.92], [2.705, 4.219, 14.922], [-1.642, 4.221, 14.921], [-0.535, 7.402, 14.923], [-4.88, 7.403, 14.922], [-0.535, 1.037, 14.922], [-2.734, 8.491, 15.739], [-7.08, 8.488, 15.74], [-2.734, 2.124, 15.736], [-3.791, 11.672, 15.74], [0.559, 5.309, 15.74], [-3.789, 5.31, 15.738], [-4.016, 7.164, 17.06], [0.327, 0.8, 17.056], [0.331, 7.166, 17.058], [-2.503, 10.349, 17.052], [1.841, 3.979, 17.057], [-2.507, 3.982, 17.056], [-0.442, 9.404, 17.102], [-4.791, 9.401, 17.107], [-0.443, 3.038, 17.101], [-6.078, 6.221, 17.102], [2.614, 6.217, 17.109], [-1.733, 6.223, 17.106], [-3.762, 11.7, 18.302], [0.574, 5.329, 18.299], [-3.767, 5.334, 18.299], [-2.749, 8.523, 18.299], [-7.109, 8.515, 18.302], [-2.752, 2.153, 18.295], [-2.781, 9.014, 21.08], [-3.148, 11.913, 21.078], [-5.929, 13.057, 21.064], [-0.017, 7.86, 21.069], [-0.786, 13.647, 21.061], [-3.588, 14.797, 21.076], [-6.325, 15.963, 21.07], [-0.412, 10.741, 21.063], [-5.543, 10.168, 21.062], [-3.955, 17.697, 21.078], [1.979, 12.477, 21.068], [-1.708, 7.699, 23.406], [-2.101, 10.594, 23.4], [-4.865, 11.748, 23.4], [-7.632, 12.912, 23.401], [0.272, 12.327, 23.399], [-2.496, 13.489, 23.401], [-5.264, 14.64, 23.403], [0.667, 9.437, 23.401], [-0.127, 15.22, 23.401], [-2.889, 16.382, 23.4], [-5.658, 17.535, 23.403], [-0.635, 6.393, 25.697], [-1.03, 9.286, 25.697], [-3.797, 10.443, 25.697], [-6.563, 11.6, 25.697], [1.341, 11.021, 25.697], [-1.426, 12.178, 25.697], [-4.192, 13.336, 25.697], [-6.958, 14.493, 25.697], [0.945, 13.914, 25.697], [-1.821, 15.071, 25.697], [-4.587, 16.228, 25.697], [-2.743, 9.093, 28.064], [-3.138, 11.986, 28.064], [-5.904, 13.143, 28.064], [0.023, 7.936, 28.064], [-0.767, 13.721, 28.064], [-3.533, 14.878, 28.064], [-6.299, 16.036, 28.064], [-0.372, 10.828, 28.064], [-5.509, 10.25, 28.064], [-3.928, 17.771, 28.064], [1.999, 12.564, 28.064]]}, "run_times": ["search of a film's placings with PET-MAD (140 atoms): 60 s on 16 vCPUs (AMD EPYC).", "r²SCAN+rVV10 relaxation of a slab, 5 runs (44 to 140 atoms): 63 to 556 s each on 16 vCPUs (AMD EPYC, Intel Xeon).", "r²SCAN+rVV10 levels of a slab (140 atoms): 250 s on 16 vCPUs (Intel Xeon)."]}